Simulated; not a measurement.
{"formula": "CaPd2P2", "space_group": "I4/mmm", "property": "Bader charges", "method": {"name": "r²SCAN, with Bader's analysis of the density", "program": "our DFT code", "known_error": "In our tests on over 100 crystals, our DFT code's and VASP's mean charges of an element differed by 0.01 e in the median, and by about 0.3 e at most, in perchlorates, where our DFT code's match a calculation with all the electrons."}, "notes": ["A Bader charge is not an oxidation state: in a salt it's usually smaller, and in an alloy it also counts how the atoms share the space.", "Our own script averages the atoms' charges, and gives any maximum of the density on a bond between two like atoms of a non-metal or metalloid to those atoms.", "Electrons between the atoms, as in an electride, count as an atom's unless the density has a maximum there."], "caution": "The crystal's structure or ground state is in some doubt; see the notes after the results.", "structure": {"cell": {"a": 4.143, "c": 9.705}, "sites": [["Ca", "2a", 0, 0, 0], ["Pd", "4d", 0, 0.5, 0.25], ["P", "4e", 0, 0, 0.3884]], "relaxed_in": "r²SCAN", "starting_structure": "a calculated one from the Materials Project"}, "values": {"mean_charges_e": {"Ca": 1.43, "Pd": -0.25, "P": -0.47}, "mean_basin_volumes_Å3": {"Ca": 12.8, "Pd": 17.6, "P": 17.6}}, "ground_state": {"method": "r²SCAN", "program": "our DFT code", "energy_above_hull_meV_per_atom": 0, "magnetic_order": "none"}, "notes_on_the_results": {"notes": ["The remaining notes are on the crystal's structure and ground state.", "Learned potentials relaxed some other structures of this formula and put them higher, and DFT didn't calculate them, so one may still be lower."]}, "run_times": {"this_property": ["Our DFT code, r²SCAN single point with Bader charges (5 atoms, 1,125 k-points): 11 s on 4 vCPUs (Intel Xeon)."]}}